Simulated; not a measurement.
{"formula": "Fe14ZnAl", "space_group": "P4/mmm", "property": "relaxed structure and formation energy", "method": {"name": "r²SCAN", "program": "dft", "known_error": "On magnetic metals in our tests, it missed measured formation enthalpies by 0.08 eV per atom and volumes by 2% on average. Its competing phases and elements may have used any of our builds. Put on one zero, their energies agreed within 0.13 meV per atom in nine of ten, but about one magnetic run in fifty ended in another state."}, "notes": ["A learned potential took the relaxation's first steps, and DFT finished it. No distortion of lower symmetry was looked for, except any that an order of spins or orbitals brings, so the crystal may be unstable against one.", "The hull is built from a list of measured and predicted phases of these elements, in the same method. Most of those were relaxed by a learned potential and then loosely by DFT, which in a few left the potential's cell as it was.", "In our tests the cohesive energies of 22 transition metals missed by 0.4 eV per atom on average, and a compound carries its elements' errors in proportion.", "The states at the Fermi level are averaged over about 0.1 eV.", "A label such as Fe1 counts that element's sites, in the structure's order.", "The formation energy is relative to ferromagnetic bcc Fe, hcp Zn and fcc Al.", "Our list of phases has no other structure of this formula, so none was compared.", "r²SCAN puts the magnetic metals Cr, Fe and Co too low in energy beside many of their compounds, so one that has been made can seem unstable, most of all where that element is among its competing phases. In our tests, the formation energies of CoSb, Co₂P, Zr₂Co, HfCo₂, FeGe, FeSi and Cr₃Si lay about 0.1 to 0.2 eV per atom above measured ones, but those of Pt's alloys with Cr or Fe (CrPt₃, FePt, FePt₃ and Fe₃Pt) lay about as far below.", "r²SCAN can give a metal moments that are too large, or that the real one lacks, and can choose the wrong order."], "structure": {"cell": {"a": 5.766, "c": 5.726}, "sites": [["Fe", "1a", 0, 0, 0], ["Fe", "1c", 0.5, 0.5, 0], ["Fe", "2e", 0, 0.5, 0.5], ["Fe", "2f", 0, 0.5, 0], ["Fe", "8r", 0.249, 0.249, 0.244], ["Zn", "1b", 0, 0, 0.5], ["Al", "1d", 0.5, 0.5, 0.5]], "relaxed_in": "r²SCAN", "before_relaxation": {"source": "a calculated one from the Alexandria database", "space_group": "P4/mmm", "cell": {"a": 5.758, "c": 5.703}, "sites": [["Fe", "1a", 0, 0, 0], ["Fe", "1c", 0.5, 0.5, 0], ["Fe", "2e", 0, 0.5, 0.5], ["Fe", "2f", 0, 0.5, 0], ["Fe", "8r", 0.2497, 0.2497, 0.2432], ["Zn", "1b", 0, 0, 0.5], ["Al", "1d", 0.5, 0.5, 0.5]]}}, "values": {"formation_energy_eV_per_atom": -0.041, "energy_above_hull_meV_per_atom": 13, "cohesive_energy_eV_per_atom": 4.44, "band_gap_eV": 0.0, "states_at_fermi_level_per_eV_per_atom": 0.59, "unenhanced_sommerfeld_coefficient_mJ_per_K2_per_mol_of_atoms": 1.39, "density_g_per_cm3": 7.63, "volume_Å3_per_atom": 11.9, "magnetic_order": "ferromagnetic", "kind_of_order_is_decided_in_this_method": true, "net_moment_μB_per_formula_unit": 35.94, "dimensions_of_bonding": 3, "is_polar": false, "nearest_neighbours_Å": {"Fe–Fe": 2.46, "Fe–Zn": 2.5, "Fe–Al": 2.52}, "neighbours": {"Fe1": "12 Fe (8 at 2.46 and 4 at 2.88 Å) and 2 Zn at 2.86 Å", "Fe2": "12 Fe (8 at 2.48 and 4 at 2.88 Å) and 2 Al at 2.86 Å", "Fe3": "10 Fe (8 at 2.51 and 2 at 2.86 Å), 2 Zn at 2.88 Å and 2 Al at 2.88 Å", "Fe4": "14 Fe (8 at 2.47, 2 at 2.86 and 4 at 2.88 Å)", "Fe5": "12 Fe at 2.46 to 2.93 Å, 1 Zn at 2.50 Å and 1 Al at 2.52 Å", "Zn": "14 Fe (8 at 2.50, 2 at 2.86 and 4 at 2.88 Å)", "Al": "14 Fe (8 at 2.52, 2 at 2.86 and 4 at 2.88 Å)"}, "lowest_mixture_of_other_formulas": [{"formula": "Fe", "share_of_atoms": 0.535}, {"formula": "Fe5Al", "space_group": "C2/m", "share_of_atoms": 0.375, "formation_energy_eV_per_atom": -0.138, "structure_is_by_analogy": true}, {"formula": "Fe4Zn9", "space_group": "I-43m", "share_of_atoms": 0.09, "formation_energy_eV_per_atom": -0.031, "structure_is_from": "the Materials Project"}], "energy_above_that_mixture_meV_per_atom": 13}, "notes_on_the_results": {"notes": ["The relaxed crystal is itself among the listed phases, one from Alexandria."]}, "run_times": {"relaxation_and_ground_state": ["The learned potential PET-OMat, first guess at the structure, which DFT may not use (16 atoms): 9 s on 4 vCPUs (AMD EPYC).", "r²SCAN single point, 18 runs (16 atoms): from 16 s (250 k-points, light settings) to 3.0 min (250 k-points, spin-polarised, light settings) on 4 vCPUs (AMD EPYC), summing to 13 min.", "r²SCAN single point, 8 runs (spin-polarised): from 14 s (16 atoms, 250 k-points, light settings) to 31 s (16 atoms, 1,024 k-points) on 16 vCPUs (AMD EPYC), summing to 3.3 min.", "r²SCAN relaxation, 4 runs (16 atoms, spin-polarised): from 19 s (200 k-points, 5 steps) to 57 s (1,024 k-points, 5 steps) on 16 vCPUs (AMD EPYC), summing to 2.2 min.", "r²SCAN single point, with its SCF unconverged (16 atoms, 250 k-points, spin-polarised, light settings): 4.1 min on 4 vCPUs (AMD EPYC).", "r²SCAN single point, 2 runs (16 atoms, spin-polarised): 2.0 min (1,024 k-points) and 3.6 min (250 k-points, light settings) on 16 vCPUs (AMD EPYC).", "r²SCAN single point, 2 runs (16 atoms, 250 k-points, spin-polarised, light settings): 90 to 98 s each on 4 vCPUs (AMD EPYC).", "r²SCAN single point with band energies (16 atoms, 1,024 k-points, bands at 115 k-points, spin-polarised): 47 s on 16 vCPUs (AMD EPYC).", "Together these used 4.5 vCPU-hours."]}}